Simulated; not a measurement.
{"material": "amorphous Si₁₉Te₈₁", "nominal_atomic_percent": {"Si": 19.0, "Te": 81.0}, "how_its_cells_were_made": "A learned potential (a NEP) cooled 6 melts of about 100 atoms (starting temperature 1200 K) at 0.7 K/ps, under 0.3 GPa, and another, PET-MAD, annealed them. VASP, in r²SCAN+rVV10 without spin, then relaxed each glass's atoms and volume at 0 K. The melts were cooled under a load, which was chosen to bring six trial glasses near their measured densities. So fast a quench leaves more disorder than a real glass has, and the composition may really crystallise or unmix.", "cell": "Number 6 of 6. One cell's values scatter about the glass's.", "atoms_in_the_cell": {"Si": 19, "Te": 81}, "structure": {"method": "A learned potential's quench, last relaxed in r²SCAN+rVV10 by our DFT code.", "cubic_cell_side_angstrom": 15.278, "positions_angstrom": {"Si": [[4.06, 3.64, 7.53], [1.9, 9.27, 7.96], [10.24, 6.1, 2.44], [14.77, 2.44, 12.98], [6.54, 13.71, 6.7], [13.71, 14.03, 5.33], [5.89, 1.92, 0.9], [5.46, 14.2, 9.72], [9.05, 3.88, 0.64], [13.1, 0.7, 4.2], [12.51, 3.44, 10.08], [3.52, 4.06, 1.23], [1.38, 4.43, 0.33], [13.76, 6.48, 8.51], [14.83, 13.58, 1.99], [11.43, 0.45, 12.13], [6.56, 4.51, 10.02], [4.44, 0.91, 10.36], [7.15, 11.94, 3.55]], "Te": [[5.34, 3.97, 14.77], [9.96, 5.15, 4.75], [8.07, 4.14, 7.96], [12.15, 12.18, 4.57], [11.67, 8.13, 2.16], [14.79, 2.55, 3.92], [13.51, 9.96, 5.33], [11.44, 4.05, 1.55], [10.77, 13.32, 11.69], [7.79, 5.94, 11.64], [13.94, 0.16, 12.3], [14.17, 6.67, 6.02], [1.52, 7.64, 6.01], [4.42, 5.53, 9.16], [13.74, 14.55, 7.83], [4.86, 7.9, 14.64], [9.59, 9.06, 4.33], [4.29, 13.2, 7.73], [5.51, 12.77, 11.83], [7.76, 10.37, 9.98], [10.21, 0.88, 14.36], [14.95, 2.58, 0.23], [1.91, 5.78, 13.48], [1.81, 2.84, 12.01], [6.2, 2.94, 6.35], [1.55, 8.34, 14.51], [9.77, 11.47, 0.57], [13.46, 8.78, 9.53], [5.35, 8.21, 11.93], [0.38, 5.11, 9.47], [12.74, 15.08, 1.83], [6.27, 2.36, 11.32], [5.47, 10.54, 0.15], [11.32, 9.3, 7.83], [3.37, 6.35, 2.44], [3.29, 10.59, 1.93], [7.68, 14.8, 8.68], [8.1, 6.16, 1.09], [11.61, 12.99, 14.4], [2.86, 0.26, 12.23], [14.23, 8.86, 13.67], [2.3, 4.19, 5.84], [5.49, 14.93, 15.2], [8.1, 2.09, 2.13], [13.15, 4.25, 12.4], [0.69, 13.64, 4.28], [4.82, 9.01, 5.12], [11.22, 13.57, 8.22], [10.95, 9.51, 12.44], [10.56, 1.85, 10.2], [9.91, 14.68, 5.94], [10.78, 6.85, 13.07], [11.5, 5.35, 8.76], [4.0, 1.99, 2.6], [1.55, 1.45, 5.47], [1.3, 14.33, 0.27], [9.18, 8.16, 9.31], [1.74, 11.96, 14.24], [1.46, 8.28, 10.25], [0.62, 5.89, 2.23], [8.64, 13.51, 2.26], [14.1, 11.21, 1.42], [0.55, 11.43, 7.79], [8.28, 7.0, 5.99], [7.43, 14.34, 13.27], [2.88, 1.67, 8.56], [1.47, 12.88, 9.98], [5.7, 6.4, 4.81], [7.88, 11.65, 6.02], [14.46, 2.7, 8.67], [4.73, 12.75, 3.44], [12.89, 6.84, 15.07], [8.45, 10.51, 12.78], [4.43, 9.35, 7.85], [6.45, 14.99, 4.54], [0.26, 9.77, 3.22], [7.51, 9.65, 2.41], [11.2, 1.77, 5.45], [9.09, 3.33, 13.47], [3.42, 10.06, 11.21], [15.21, 11.88, 12.13]]}}, "density": {"method": "The volume that VASP's r²SCAN+rVV10 gave after the learned potential's quench.", "known_error": "It was about 4% under the measured density in 32 chalcogenide glasses and films.", "g_per_cm3": 5.06}, "thermal_conductivity": {"method": "Calculated by the harmonic theory of Allen and Feldman, in r²SCAN+rVV10 without spin, by our plane-wave PAW DFT code. That relaxed the cell's atoms again at its volume, to 0.003 eV/Å, and found its force constants by perturbation theory, at 300 eV and Γ. They were interpolated to 4×4×4 wavevectors, with the long-ranged forces of the Born charges. A mode's diffusivity sums its couplings to the others by the heat flux, and we gave that sum's delta function a Gaussian's standard deviation of 0.28 meV, which is four spacings of the lower half of the modes. The modes have Bose–Einstein statistics, and the structure is frozen at every temperature. Anharmonicity, the long free paths of sound waves, any electrons' heat and a film's interfaces are left out.", "known_error": "It usually reads low, and it failed its check on changes. For about 35 chalcogenide glasses and films at room temperature, it gave a median of about 0.75 of the measured value, and 0.6 to 1.15 for eight in ten. Most bulk selenides read about 0.7, as did Ge₂Sb₂Te₅, the best-measured film, while one laboratory's films and two Te-rich glasses mostly read high. It followed the changes among bulk Ge–Ga–Se glasses, but among like tellurides it did worse than assuming none. Other temperatures are unchecked, and many such glasses soften or crystallise below 600 K.", "cautions": ["Some of these results are doubtful; see the notes after them."], "at_300_k_w_per_m_k": 0.122, "along_x_y_and_z_at_300_k_w_per_m_k": [0.121, 0.125, 0.12], "by_temperature_w_per_m_k": {"100 K": 0.116, "150 K": 0.119, "200 K": 0.121, "250 K": 0.122, "300 K": 0.122, "400 K": 0.123, "500 K": 0.123, "600 K": 0.123}, "notes_on_the_results": {"cautions": ["In this cell, some interpolated modes away from Γ are imaginary, and are left out."]}}, "dielectric_response": {"method": "Perturbation theory in r²SCAN+rVV10 by our DFT code, on one shifted k-point, with the ions' part from the harmonic modes at Γ. One soft mode can dominate that part in a cell.", "known_error": "These weren't checked against measurements, and defect levels in a quenched cell's gap can inflate them. In 99 chalcogenide cells the electronic constant was a median 6% above that of a method in VASP, and the static one 9%. In this cell, the program warned that the k-points may be too few for this response.", "electronic_dielectric_constant": 13.3, "static_dielectric_constant": 24.8, "mean_born_charges_e": {"Si": 1.97, "Te": -0.46}}, "run_times": ["r²SCAN+rVV10 relaxation, perturbation theory with a field and Allen–Feldman sums in our DFT code (100 atoms): 2,800 s on 16 vCPUs (AMD EPYC)."]}